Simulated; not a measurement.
{"formula": "YAl3Cl12", "space_group": "P3_112", "property": "lattice thermal conductivity", "of": {"temperature_K": 300}, "method": {"name": "the phonons' Boltzmann equation by relaxation times, with three-phonon and isotope scattering, and wave-like tunnelling between branches, on forces from r²SCAN+rVV10", "program": "The DFT code and phono3py 4.13, with our own scripts for the force constants", "known_error": "In our tests near 300 K, some in PBEsol, crystals that were too anharmonic for this method or had imaginary modes came out at 0.3 to 4 times the measured value."}, "notes": ["The crystal is taken as perfectly ordered, and any mixing of its elements on one kind of site, as in a solid solution, would usually lower the conductivity, and greatly if their masses differ widely.", "An element's sites are numbered in the order in which the structure lists them.", "The remaining notes are on the crystal's structure and ground state.", "The gap of a halide in r²SCAN+rVV10 is typically 25 to 35% too narrow, by our tests."], "caution": "Some of these results are doubtful; see the notes after them.", "structure": {"cell": {"a": 10.339, "c": 15.325}, "sites": [["Y", "3a", 0.1692, 0.8308, "1/3"], ["Al", "3b", 0.9284, 0.0716, "5/6"], ["Al", "6c", 0.0301, 0.4428, 0.2654], ["Cl", "6c", 0.0094, 0.1754, 0.5144], ["Cl", "6c", 0.0206, 0.4781, 0.6088], ["Cl", "6c", 0.1581, 0.3391, 0.2845], ["Cl", "6c", 0.1613, 0.5035, 0.8042], ["Cl", "6c", 0.2799, 0.13, 0.3851], ["Cl", "6c", 0.5007, 0.1812, 0.8755]], "relaxed_in": "r²SCAN+rVV10", "starting_structure": "a calculated one from the Materials Project"}, "values": {"conductivity_W_per_m_K": null}, "ground_state": {"method": "r²SCAN+rVV10", "program": "dft", "energy_above_hull_meV_per_atom": 39, "magnetic_order": "none"}, "notes_on_the_results": {"notes": ["The conductivity isn't settled, since the fitted force constants give imaginary phonons, among them one of 8i cm⁻¹ at M (in the Brillouin zone of P3_112), moving the atoms mostly perpendicular to c, with 83% of its kinetic energy on Cl (37% on Cl3 and 18% on Cl6) and 12% on Al (10% on Al2), which may be the fit's error or a real instability.", "With the imaginary modes simply left out, phono3py gives 0.36 W/(m K) at 300 K, as a mean over directions, with principal values from 0.34 to 0.36. That is by relaxation times and tunnelling, and without four-phonon scattering. It may be far off, and counts as no value. In our test in DFT, five real crystals with modes of up to 110i cm⁻¹ came out at 0.3 to 1.9 times their measured conductivities.", "Its harmonic spectrum, by frozen waves, leaves it unsettled whether any mode is imaginary. The lowest came out at 9i cm⁻¹ at M."]}, "run_times": {"this_property": ["Drawing of randomly displaced supercells: 5 s on 4 vCPUs (AMD EPYC).", "r²SCAN+rVV10 single point, 52 runs: from 14 s (144 atoms, 1 k-point) to 2.2 min (240 atoms, 4 k-points) on 16 vCPUs, summing to 42 min.", "r²SCAN DFPT permittivity and Born charges with their ground state (48 atoms, 12 k-points, further k-points of its own for the field's response): 3.2 min on 4 vCPUs (Intel Xeon Platinum 8488C).", "phono3py, harmonic phonons, after a fit of force constants to given forces (48 atoms, 75 q-points): 6.5 min on 16 vCPUs (AMD EPYC).", "phono3py, phonon Boltzmann transport by relaxation times with three-phonon scattering, after a fit of force constants to given forces (48 atoms, 75 q-points): 6.5 min on 16 vCPUs (AMD EPYC).", "Together these used 15 vCPU-hours."]}}